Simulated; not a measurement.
{"formula": "CaCe2PdPt2Pb3", "space_group": "Amm2", "property": "magnetic ground state among collinear orders", "method": {"name": "r²SCAN", "program": "dft", "known_error": "On compounds of Ce, Yb and the actinides in our tests, it told rightly whether a magnet has a net moment or is an antiferromagnet in 29 of 41, and gave moments to 30 of 43 that have no magnetic order. Its competing phases and elements may have used any of our builds. Put on one zero, their energies agreed within 0.13 meV per atom in nine of ten, but about one magnetic run in fifty ended in another state."}, "notes": ["The moments are spins alone, and a site's is that within a sphere whose radius is about 0.4 of its atom's shortest bond.", "The values with spin–orbit coupling rest on a further run, with no atom moved and the spins started along c. All the others leave it out. A small change in Ce's spin doesn't show that the coupling matters little.", "r²SCAN leaves the 4f electron of trivalent Ce at the Fermi level, which can make an insulator a metal. A partly filled 4f shell has several states in r²SCAN, and a calculation can end in one that is up to 0.1 eV per atom above the lowest.", "r²SCAN can give a metal moments that are too large, or that the real one lacks, and can choose the wrong order.", "The moment on Ce is the spin alone, without the orbital moment, which opposes the spin and is usually larger."], "caution": "Some of these results are doubtful; see the notes after them.", "structure": {"cell": {"a": 4.082, "b": 13.612, "c": 7.764}, "sites": [["Ca", "2a", 0, 0, 0], ["Ce", "4d", 0, 0.2073, 0.3852], ["Pd", "2a", 0, 0, 0.5871], ["Pt", "4e", 0.5, 0.1725, 0.0987], ["Pb", "2b", 0.5, 0, 0.3277], ["Pb", "4e", 0.5, 0.1244, 0.725]], "relaxed_in": "r²SCAN", "starting_structure": "a calculated one from the Open Quantum Materials Database"}, "values": {"magnetic_order": "antiferromagnetic", "kind_of_order_is_decided_in_this_method": false, "net_moment_μB_per_formula_unit": 0.0, "site_moments_μB": {"Ce": [0.95, -0.95]}, "with_spin_orbit": {"sizes_of_spin_moments_μB": {"Ce": 0.89}}, "without_it_on_the_same_k_points": {"sizes_of_spin_moments_μB": {"Ce": 0.95}}, "list_of_orders": [{"order": "the ground state's order (spins opposed in half of the Ce–Ce pairs at 4.05 Å, all at 4.08 Å and none at 5.64 Å)", "energy_meV_per_magnetic_atom": -1.1}, {"order": "spins opposed in half of the Ce–Ce pairs at 4.05 Å, all at 4.08 Å and all at 5.64 Å", "energy_meV_per_magnetic_atom": -0.9}, {"order": "spins opposed in none of the Ce–Ce pairs at 4.05 Å, none at 4.08 Å and all at 5.64 Å", "energy_meV_per_magnetic_atom": -0.8}, {"order": "spins opposed in half of the Ce–Ce pairs at 4.05 Å, none at 4.08 Å and all at 5.64 Å", "energy_meV_per_magnetic_atom": -0.4}, {"order": "spins opposed in all of the Ce–Ce pairs at 4.05 Å, none at 4.08 Å and all at 5.64 Å", "energy_meV_per_magnetic_atom": -0.1}, {"order": "parallel spins", "energy_meV_per_magnetic_atom": 0}]}, "ground_state": {"method": "r²SCAN", "program": "dft", "energy_above_hull_meV_per_atom": 0}, "notes_on_the_results": {"notes": ["By their coarse meshes of k-points, the list's energies can be several meV off.", "The magnetic order is undecided, since the lowest states are too close to rank with confidence. One of them has a net moment of 1.9 μB per formula unit, and the values are for another. Spins are opposed in half of the Ce–Ce pairs at 4.05 Å and in all at 4.08 Å. The spins form (111) layers 1.4 to 2.0 Å apart, two up and two down.", "This is the lowest state found from 14 collinear starts. The list's distances and energies, per Ce, are from rougher runs with fewer k-points, on the structure relaxed from parallel spins. With the full k-points, and relaxed only where that promised a gain, this state lies 1.3 meV per Ce below parallel spins. Relaxing this order promised next to no gain, so its structure is the one to which the parallel start relaxed. The list leaves out further states, from −0.4 up."]}}